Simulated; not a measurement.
{"formula": "Ba4SeS3", "space_group": "Cmmm", "property": "point defect", "of": {"defect": "interstitial Ba"}, "method": {"name": "r²SCAN+rVV10 supercell at one k-point, searched from several starting structures in PBEsol, corrected for its size, and set against HSE06's band edges", "program": "VASP 6.6.1, with our DFT code for the band edges and the permittivity, and pydefect 0.10.1 for the correction"}, "notes": ["Charges from +2 to 0 were calculated, in a supercell of 48 atoms whose images lie 12.1 Å apart. There, at one mean-value k-point, away from Γ, VASP relaxed six defect structures with PBEsol, and then, with r²SCAN+rVV10, the best at each charge that the defect held. A relaxation stops, often at its first step in the second functional, once it is predicted to gain under 4 meV more in the first or 8 meV in the second, and that gain is counted. One that runs out of steps may have up to 50 meV left. The size correction (after Kumagai and Oba) uses a static permittivity of 12.7.", "The remaining notes are on the crystal's structure and ground state.", "The gap in r²SCAN+rVV10 is typically 20 to 30% too narrow, by our tests."], "caution": "Some of these results are doubtful; see the notes after them.", "values": {"host_band_gap_eV": 2.99, "stable_charges": [2, 1, 0], "further_charges_may_be_stable": true, "transition_levels": [{"charges": "+2/+1", "above_valence_band_eV": 2.68, "below_conduction_band_eV": 0.31}, {"charges": "+1/0", "above_valence_band_eV": 2.9, "below_conduction_band_eV": 0.1, "kind": "probably a shallow donor"}], "formation_energy_with_fermi_level_at_valence_band_top_eV": {"+2": -1.94, "+1": 0.74, "0": 3.64}, "formation_energy_with_fermi_level_in_mid_gap_eV": 1.05, "growth_for_these_energies": {"favours_the_defect": "most", "chemical_potentials_from_elements_at_0_K_eV": {"Ba": 0.0}, "in_equilibrium_with": ["the phases into which the crystal would decompose, in its place", "elemental Ba"]}, "opposite_growth": {"chemical_potentials_from_elements_at_0_K_eV": {"Ba": -4.65}, "in_equilibrium_with": ["the phases into which the crystal would decompose, in its place", "solid BaSe from the Materials Project", "solid BaSe₃ from the Materials Project"], "adds_to_formation_energy_eV": 4.65}, "unpaired_electrons": {"+2": 0, "+1": 1, "0": 0}}, "structure": {"cell": {"a": 9.118, "b": 12.894, "c": 4.558}, "sites": [["Ba", "4g", 0.2446, 0, 0], ["Ba", "4j", 0, 0.2473, 0.5], ["Se", "2c", 0.5, 0, 0.5], ["S", "2d", 0, 0, 0.5], ["S", "4e", 0.25, 0.25, 0]], "relaxed_in": "r²SCAN+rVV10", "starting_structure": "a calculated one from the Alexandria database"}, "ground_state": {"method": "r²SCAN+rVV10", "program": "our DFT code", "energy_above_hull_meV_per_atom": 5, "magnetic_order": "none"}, "notes_on_the_results": {"notes": ["Aligned by the mean electrostatic potential, HSE06's valence-band top lies 0.37 eV below r²SCAN+rVV10's, and its conduction-band bottom 0.29 eV above r²SCAN+rVV10's, whose gap is 2.33 eV with the supercell's settings. Unless it is said below, a deep level stays put while those edges move, so its depth changes by that edge's shift.", "At a charge of +1 and 0 the electron has a wide orbital made of the band's own states, so that electron's energy is counted from the conduction-band bottom, and moves with it from r²SCAN to HSE06.", "At a charge of +2, it has 2 S at 2.83 Å, 2 Se at 2.95 Å and 4 Ba at 3.30 to 3.39 Å. At a charge of +1, with one unpaired electron and 35% of the atoms' spin on five Ba, it has 2 S at 2.85 Å, 2 Se at 2.97 Å and 4 Ba at 3.26 to 3.34 Å. At a charge of 0, it has 2 S at 2.85 Å, 2 Se at 2.96 Å and 4 Ba at 3.26 to 3.32 Å.", "These energies put the crystal 5 meV per atom above its competing phases of other formulas, which is within the functional's error, so it is taken as level with them, which narrows the chemical potentials' range or fixes them.", "The following capture's numbers are only for information, and aren't settled, since a carrier has a wide orbital, which so small a cell confines. At a charge of +1 the defect can capture a hole from the valence-band top, which frees 2.68 eV. The atoms then move, by 1.5 amu^½ Å in mass-weighted distance, and give 0.22 eV to phonons, so the emission peaks at 2.46 eV. Of that relaxation, 0.19 eV is the correction for the cell's size, mostly for the ions' polarisation beyond it. The motion and its forces are only those within the cell. They relax too little within the cell for the phonons' energy to be told from noise, but by a classical estimate the band is 0.25 eV wide at half its height at 300 K. As it came, that energy is 24 meV, for a Huang–Rhys factor of 9.4, which is only for information. The two states' parabolas cross 6.8 eV up, which is the classical barrier to capture without light. Any error in HSE06's gap passes into these energies.", "No run was made at a negative charge, since the search stops where PBEsol shows no level of the defect's own for more electrons, so such a state isn't ruled out.", "With the Fermi level less than 0.97 eV above the valence-band top its energy is below zero, so it would form until it had pushed the Fermi level back.", "The level (+1/0) is probably shallow, since nearly all of its depth is the correction for the cell's size. The charge +1 is stable by only 0.11 eV, which is within this method's error, so it may not be stable at all. Only its likeliest places were calculated, so a lower one may have been missed. Only the nearest neighbours are listed, so longer bonds may be left out. HSE06 often makes so wide a gap too narrow, by a few tenths of an eV or, in the widest, by over 2 eV, so levels may lie further from one edge or both than is given, and one just inside the true gap may be missed. The edges' error also passes into the formation energies of charged states, and of those with a shallow or localised carrier."], "on_the_method": {"known_error": "This sort of defect wasn't checked systematically, but donors' levels deeper than 0.1 eV were 0.4 eV from measured ones on average, and anion vacancies' 0.6 eV; formation energies were 0.5 eV off for Schottky and Frenkel pairs, nearly all in halides, and a like calculation of neutral oxygen vacancies was 0.8 eV off."}}, "run_times": {"this_property": ["Our DFT code, r²SCAN single point, 2 runs (8 atoms): 7 s (32 k-points) and 11 s (128 k-points) on 4 vCPUs (AMD EPYC).", "Our DFT code, r²SCAN single point with band energies, 2 runs (8 atoms, 32 k-points): 9 s (bands at 15 k-points) and 15 s (bands at 63 k-points) on 4 vCPUs (AMD EPYC).", "Our DFT code, HSE06 single point with band energies (8 atoms, 45 k-points, bands at 3 k-points): 53 s on 16 vCPUs (Intel Xeon).", "Our DFT code, r²SCAN single point with band energies (8 atoms, 105 k-points, bands at 4 k-points): 14 s on 4 vCPUs (Intel Xeon).", "Our DFT code, r²SCAN DFPT Γ-point phonons, permittivity and Born charges with their ground state (8 atoms, 54 k-points, further k-points of its own for the field's response): 37 s on 16 vCPUs (Intel Xeon).", "pydefect, finite-size charge corrections, 8 runs: 2 to 3 s each on 4 vCPUs, summing to 19 s.", "Its runs, timed or not, include those on the perfect crystal, and any on an element, but not those behind its hull of competing phases."]}}